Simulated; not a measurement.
{"formula": "Ni3S2", "space_group": "R32", "property": "the elastic constants, and the bulk, shear and Young's moduli, in a hybrid", "method": {"name": "small strains in a hybrid, starting from the crystal as relaxed in r²SCANh", "program": "dft", "run_in": "r²SCANh", "as_run": ["The DFT code strained the relaxed crystal in r²SCANh. Its stresses are corrected for a coarse k-mesh by runs of r²SCAN. r²SCAN has next to no gap there, so that correction is rough. With unscreened exchange a metal's shear constants may be further off."], "in_general": "The crystal is strained slightly along each independent direction, in the hybrid that relaxed it and its own magnetic order. Each cell's atoms are relaxed on a coarse k-mesh, and r²SCAN's change of stress on a fine one corrects for that, except in a magnetic or correlated insulator, or where a strain nearly closes r²SCAN's gap. The moduli are Hill's means at 0 K. The DFT code relaxes the crystal and each strained cell's atoms, and gives the stresses. Our own scripts combine them and fit the constants.", "caveats": ["Those differ slightly, which adds to the error of any difference between the runs, and can by itself fail a check."]}, "caution": "Some of these results are doubtful; see the notes after them.", "structure": {"cell": {"a": 5.667, "c": 7.007}, "sites": [["Ni", "9d", 0.7456, 0, 0], ["S", "6c", 0, 0, 0.2449]], "relaxed_in": "r²SCANh", "starting_structure": "a measured one from the Crystallography Open Database"}, "values": {"bulk_modulus_in_GPa": 140, "shear_modulus_in_GPa": 67, "Young's_modulus_in_GPa": 172}, "notes_on_the_results": {"notes": ["The DFT code strained the relaxed crystal in r²SCANh. Its stresses are corrected for a coarse k-mesh by runs of r²SCAN. r²SCAN has next to no gap there, so that correction is rough. With unscreened exchange a metal's shear constants may be further off.", "Elastic constants in GPa (atoms relaxed under strains of about 2%, x along a and y in the plane of a and b): C₁₁ = 238, C₁₂ = 119, C₁₃ = 76.9, C₃₃ = 244, C₄₄ = 65.0, C₁₄ = 7.1.", "A polycrystal, by Hill's mean: bulk modulus 140 GPa, shear modulus 66.5 GPa, Young's modulus 172 GPa, Poisson's ratio 0.30.", "With 256 k-points on the coarse mesh in place of 216, the bulk and shear moduli are 141 and 66.0 GPa, and single strains' stiffnesses move by up to 2%.", "Held at the hybrid's lattice and not its own, and with its atoms relaxed, r²SCAN gives a bulk modulus of 146 GPa and a shear modulus of 64.2 GPa."], "on_the_method": {"caveats": ["With 256 k-points on the coarse mesh in place of 216, the bulk and shear moduli are 141 and 66.0 GPa, and single strains' stiffnesses move by up to 2%."]}}, "run_times": {"this_calculation": ["r²SCAN relaxation in a fixed cell for the elastic constants, 5 runs (5 atoms, 17×17×17 k-mesh): from 39 s to 4.2 min (both of those: 5 steps) on 16 vCPUs (AMD EPYC), summing to 12 min.", "r²SCANh relaxation in a fixed cell for the elastic constants, 4 runs (5 atoms, 6×6×6 k-mesh): from 76 s (3 steps) to 2.8 min (4 steps) on 16 vCPUs, summing to 7.6 min.", "r²SCAN single point for the elastic constants, 8 runs (5 atoms): from 5 s (6×6×6 k-mesh) to 6 s (256 k-points) on 4 vCPUs (AMD EPYC), summing to 46 s.", "r²SCAN single point for the elastic constants, 4 runs (5 atoms, 17×17×17 k-mesh): 23 to 37 s each on 16 vCPUs (AMD EPYC), summing to 2.0 min.", "r²SCANh single point for the elastic constants, 4 runs (5 atoms, 256 k-points): 34 to 80 s each on 16 vCPUs, summing to 3.5 min.", "Together these used 6.7 vCPU-hours."]}}